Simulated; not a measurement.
{"formula": "La2O2(O2)", "space_group": "C2/m", "property": "spin–orbit splittings at the band edges", "method": {"name": "r²SCAN with spin–orbit coupling", "program": "dft", "known_error": "In our tests on 11 semiconductors with no atom heavier than tellurium, r²SCAN's split-off energies were typically 5% under the measured ones (in Carrier and Wei, arXiv:cond-mat/0403409), while its gaps are usually too narrow, and its spin splittings have had only one test against measurement (Sakano et al., arXiv:1205.3005)."}, "notes": ["The bands, and so the gap, were made self-consistent with spin–orbit coupling, with no atom moved.", "The crystal has an inversion, which with time reversal keeps every level twofold, so no band's spins are split.", "Coordinates of k are in the reciprocal axes of the conventional cell.", "The remaining notes are on the crystal's structure and ground state.", "The gap in r²SCAN is typically 20 to 30% too narrow, by our tests."], "caution": "The crystal's structure or ground state is in some doubt; see the notes after the results.", "values": {"r²SCAN_gap_without_the_coupling_eV": 3.22, "r²SCAN_gap_with_the_coupling_eV": 3.22, "valence_top_at": "zone-boundary point k = (1, 0, 0)", "conduction_bottom_at": "near k = (0, 0.53, 0)", "valence_spin_splitting_meV": 0, "valence_spin_splitting_coefficient_α_eV_Å": 0, "conduction_spin_splitting_meV": 0, "conduction_spin_splitting_coefficient_α_eV_Å": 0}, "structure": {"cell": {"a": 6.339, "b": 4.373, "c": 6.587, "beta": 93.94}, "sites": [["La", "4i", 0.1978, 0, 0.7335], ["O", "4g", 0, 0.3312, 0], ["O", "4i", 0.1787, 0, 0.3673]], "relaxed_in": "r²SCAN", "starting_structure": "a calculated one from the Alexandria database"}, "ground_state": {"method": "r²SCAN", "program": "dft", "energy_above_hull_meV_per_atom": 37, "magnetic_order": "none"}, "notes_on_the_results": {"notes": ["Without the coupling, neither edge is a threefold level that lies clear of the other bands, so no split-off energy is given.", "The remaining notes are on the crystal's structure and ground state.", "The crystal lies 37 meV per atom above another structure of this formula, one built by analogy with a form of NdO₂, in space group C2/m too but with its atoms arranged differently."]}, "run_times": {"this_property": ["r²SCAN+SOC single point with band energies (6 atoms, 108 k-points, with a search for the band edges over many further k-points): 6 s on 16 vCPUs (AMD EPYC)."]}}